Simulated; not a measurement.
{"formula": "MgCuAl", "space_group": "Imma", "property": "electric field gradients and quadrupole couplings", "method": {"name": "r²SCAN", "program": "dft", "known_error": "In our tests on 74 crystals, 83 quadrupole couplings of various elements lay typically 10% from the measured ones, and within 25% four times in five, though small ones can be far off."}, "notes": ["The gradients are for atoms at rest. Vzz is the tensor's principal value of largest size. A coupling is the size of eQVzz/h, for the isotope's tabulated quadrupole moment Q (Stone, IAEA, INDC(NDS)-0833, 2021)."], "caution": "Some of these results are doubtful; see the notes after them.", "values": {"sites": {"Mg": {"Vzz_1e21_V_per_m2": 0.34, "asymmetry": 0.92, "isotope": "25Mg", "quadrupole_coupling_size_MHz": 1.65, "highest_NQR_line_MHz": 0.442}, "Cu": {"Vzz_1e21_V_per_m2": -2.69, "asymmetry": 0.19, "Vzz_axis": "along a (towards a neighbouring Cu)", "isotope": "63Cu", "quadrupole_coupling_size_MHz": 14.3, "highest_NQR_line_MHz": 7.2}, "Al": {"Vzz_1e21_V_per_m2": -1.29, "asymmetry": 0.28, "isotope": "27Al", "quadrupole_coupling_size_MHz": 4.56, "highest_NQR_line_MHz": 1.35}}}, "structure": {"cell": {"a": 5.126, "b": 5.21, "c": 6.992}, "sites": [["Mg", "4e", 0, 0.25, 0.6184], ["Cu", "4c", 0.25, 0.25, 0.25], ["Al", "4a", 0, 0, 0]], "relaxed_in": "r²SCAN", "starting_structure": "a calculated one from the Open Quantum Materials Database"}, "ground_state": {"method": "r²SCAN", "program": "dft", "energy_above_hull_meV_per_atom": 9, "magnetic_order": "none"}, "notes_on_the_results": {"notes": ["By Löwdin's projections, Cu's d orbitals hold 9.76 electrons, and dxy + dx²−y² − (dxz + dyz)/2 − dz² is −0.02, with z along the axis of Vzz. These counts move charge from anions to cations, so they compare only between sites with like neighbours, and to about 0.03 electron. A positive imbalance makes Vzz more positive, but uneven p orbitals, which aren't counted, often outweigh it.", "At Mg and Al, a coarser mesh of k-points may change the gradient by up to a quarter, or by 0.04 × 10²¹ V/m² where it is small.", "Where the asymmetry is near 1, Vzz's sign and axis say little.", "The remaining notes are on the crystal's structure and ground state.", "The crystal lies 9 meV per atom above another structure of this formula, one from our own calculations in space group Cmcm."]}, "run_times": {"this_property": ["r²SCAN single point with electric field gradients (6 atoms, 16×16×16 k-mesh): 11 s on 16 vCPUs (AMD EPYC).", "r²SCAN single point with electric field gradients (6 atoms, 2,000 k-points): 19 s on 4 vCPUs (AMD EPYC).", "r²SCAN single point (6 atoms, 10×10×10 k-mesh): 18 s on 4 vCPUs (AMD EPYC).", "Together these used 5.4 vCPU-minutes."]}}